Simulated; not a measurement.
{"formula": "UTe2Br", "space_group": "C2/m", "property": "electric field gradients and quadrupole couplings", "method": {"name": "r²SCAN+rVV10", "program": "dft", "known_error": "In our tests on 74 crystals, none a known magnet or with a U, 83 quadrupole couplings lay typically 10% from the measured ones, but small ones can be far off, and in four salts with nearly degenerate d orbitals Fe's Mössbauer splittings were mostly 1.6 to 3 times too large."}, "notes": ["The gradients are for atoms at rest. Vzz is the tensor's principal value of largest size. A coupling is the size of eQVzz/h, for the isotope's tabulated quadrupole moment Q (Stone, IAEA, INDC(NDS)-0833, 2021). A site's number counts its element's sites in the structure's order.", "Spin–orbit coupling is left out, which can move the gradients at and beside U and Te. In our tests it moved some heavy elements' by next to nothing, and Bi's in Bi₂Se₃ by over half.", "The gradients are those of the magnetic state, whose order, uneven filling of the orbitals or slight distortion can give a site a gradient or an asymmetry that the structure's symmetry forbids. Where it makes a site's atoms differ, the largest is given. An NQR line leaves out the hyperfine field of that order, which would split it.", "The remaining notes are on the crystal's structure and ground state.", "A partly filled 5f shell has several states in r²SCAN, and a calculation can end in one that is up to 0.1 eV per atom above the lowest, with another gap and another ranking of the magnetic orders. In our tests, r²SCAN's volumes for metals with moments on uranium ran from 4% too small to 7% too large. An order of the 5f electrons can distort a crystal far more here than it really does: in our tests it strained a cubic one by 3.5%.", "DFT can miss strong correlation in the 5f bands of uranium, so the real states at the Fermi level may be quite different.", "r²SCAN+rVV10 can give a metal moments that are too large, or that the real one lacks, and can choose the wrong order."], "caution": "Some of these results are doubtful; see the notes after them.", "structure": {"cell": {"a": 13.762, "b": 3.966, "c": 9.58, "beta": 93.76}, "sites": [["U", "4i", 0.2292, 0, 0.2729], ["Te", "4i", 0.1375, 0, 0.5658], ["Te", "4i", 0.1685, 0, 0.922], ["Br", "4i", 0.4228, 0, 0.7654]], "relaxed_in": "r²SCAN+rVV10", "starting_structure": "a calculated one from the Alexandria database"}, "values": {"sites": {"U": {"Vzz_1e21_V_per_m2": null}, "Te1": {"Vzz_1e21_V_per_m2": 14.2, "asymmetry": 0.14}, "Te2": {"Vzz_1e21_V_per_m2": 35.6, "asymmetry": 0.55}, "Br": {"Vzz_1e21_V_per_m2": -10.8, "asymmetry": 0.06, "Vzz_axis": "at 88° to its shortest bond (to U)", "isotope": "79Br", "quadrupole_coupling_size_MHz": 81.0, "highest_NQR_line_MHz": 40.5}}}, "ground_state": {"method": "r²SCAN+rVV10", "program": "dft", "energy_above_hull_meV_per_atom": 145, "magnetic_order": "antiferromagnetic"}, "notes_on_the_results": {"notes": ["In 10²¹ V/m², Vzz comes out as +12.5 (asymmetry 0.35) at U. That isn't given as a value, since the f shell may be partly filled, and this calculation can't be relied on for which of its orbitals are filled.", "By Löwdin's projections, Br's p orbital along the axis of Vzz holds 1.81 electrons, and the two across it 1.70 each on average. These counts move charge from anions to cations, so they compare only between sites with like neighbours, and to about 0.03 electron. In our tests an imbalance of under 0.2 electron followed the gradient poorly.", "At Te1 and Te2, a coarser mesh of k-points may change the gradient by up to a quarter, or by 0.04 × 10²¹ V/m² where it is small.", "The remaining notes are on the crystal's structure and ground state.", "The crystal's relaxation began in space group Cmcm with 8 atoms in the primitive cell, and didn't keep that symmetry.", "The ground state's moments on uranium are the spins alone, without the orbital moments that spin–orbit coupling brings. The real moments on uranium, and their order, may be quite different, and in many such metals they vanish."]}, "run_times": {"this_property": ["r²SCAN+rVV10 single point with electric field gradients, 2 runs (16 atoms, spin-polarised): 3.4 min (400 k-points) and 4.8 min (216 k-points) on 16 vCPUs (Intel Xeon).", "r²SCAN+rVV10 single point (16 atoms, 192 k-points, spin-polarised): 3.8 min on 16 vCPUs (Intel Xeon).", "Together these used 3.2 vCPU-hours."]}}